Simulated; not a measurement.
{"formula": "InHf4N2S", "space_group": "P-6m2", "property": "optical response and colour of a metal", "method": {"name": "r²SCAN", "program": "dft", "known_error": "In our tests on 21 metals, its reflectance near 633 nm missed the measured one by 4 percentage points in the median, but by 19 to 28 in copper, TiN and AuAl₂, and in an earlier test by 38 in VN."}, "notes": ["The spectrum is that of independent particles, without local fields or spin–orbit coupling. The free electrons' damping isn't calculated, but taken as 0.1 eV. The transitions between bands are smeared by 0.1 eV, and their lifetimes, which would smooth peaks and dips, are left out.", "A reflectance is a flat surface's at normal incidence, and the colour is that of its mirror reflection in daylight. They and ε are means over polarisations. The film is free-standing and has that mean ε, and the sunlight is AM1.5G. The sphere is far smaller than the wavelength, and a value for a range is a mean over photon energy.", "The lowest plasmon is taken as the first energy at which ε₁ rises through zero with an ε₂ under 2, or under 5 if that zero is sharp. The strongest peak of energy loss can lie far higher. Over 8 eV ε₁ often grazes zero, so the plasmon can be many eV wide, and another zero could have counted. Its energy hasn't been tested against measurement."], "structure": {"cell": {"a": 3.285, "c": 13.296}, "sites": [["In", "1a", 0, 0, 0], ["Hf", "2g", 0, 0, 0.3647], ["Hf", "2h", "1/3", "2/3", 0.182], ["N", "2i", "2/3", "1/3", 0.2709], ["S", "1d", "1/3", "2/3", 0.5]], "relaxed_in": "r²SCAN", "starting_structure": "a calculated one from the Open Quantum Materials Database"}, "values": {"unscreened_plasma_energy_of_free_electrons_eV": 4.14, "least_unscreened_plasma_energy_over_polarisations_eV": 2.65, "polarisation_of_plasmon_and_onset": "across c", "lowest_plasmon_eV": 17.11, "interband_onset_eV": null, "reflectance_percent": {"450 nm": 51, "550 nm": 53, "633 nm": 54, "650 nm": 53}, "permittivity_at_633_nm": {"ε1": 0.9, "ε2": 20}, "interband_ε2": {"0.5 eV": 69, "0.75 eV": 44, "1 eV": 41, "1.25 eV": 28, "1.5 eV": 19, "2 eV": 20, "3 eV": 13, "5 eV": 6.0}, "colour_CIELAB": {"L*": 78, "a*": 0, "b*": 2, "C*": 2}, "sunlight_absorbed_by_an_opaque_piece_percent": 41, "daylight_through_a_10_nm_film_percent": 25, "width_of_hyperbolic_range_eV": 0.0, "absorption_of_a_small_sphere_in_water_um2_per_um3": {"400 to 700 nm": 16, "700 to 1350 nm": 5.8}, "mean_interband_ε2_from_800_to_2500_nm": 38}, "ground_state": {"method": "r²SCAN", "program": "dft", "energy_above_hull_meV_per_atom": 77, "magnetic_order": "none"}, "notes_on_the_results": {"notes": ["The free electrons' plasma energy is 4.14 eV (4.7 across c and 2.6 along c). The plasmon is given for light polarised across c, where the crystal conducts best. That polarisation's ε₁ first rises through zero at 4.90 eV, but with an ε₂ of 5.5 that is too damped to count as a plasmon. The lowest zero that is sharp, or has little loss, is the plasmon at 17.11 eV.", "For light polarised across c, the ε₂ of the transitions between bands is already over 1 at 0.3 eV, the lowest energy that is looked at, so no onset is given. A clear window, in which it stays under 1 just above the plasmon, is looked for only where the plasmon lies under 5 eV.", "At 633 nm, by axis, ε is −1.5 + 20i across c and 5.7 + 20i along c. Depending on the polarisation, it reflects 55% across c and 50% along c, a contrast of 5 points.", "The absorption of a small sphere of it in water has no strong, clear peak between 0.5 and 5 eV, but rises to 64 μm² per μm³ by 5 eV. The sphere's plasmon needs ε₁ near −3.5 and a small ε₂.", "From 1.51 eV to 3.26 eV, ε₁ is negative for one polarisation and positive for another, and that is the widest of several such stretches. But to count as hyperbolic it has to be larger in size than ε₂ in both, and no such range is 0.05 eV wide. Within that stretch it comes nearest at 2.36 eV, where ε is −4.0 + 16i across c and 5.0 + 16i along c."]}, "run_times": {"this_property": ["r²SCAN single point with independent-particle optics (8 atoms, 676 k-points, 126 bands, k·p interpolation between the k-points): 61 s on 4 vCPUs (AMD EPYC)."]}}